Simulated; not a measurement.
{"formula": "C19H11NO2", "space_group": "Pc", "property": "effective masses", "method": {"name": "r²SCAN+rVV10 without spin–orbit coupling or phonons, as the bare bands' conductivity masses, averaged over each edge's carriers at 300 K", "program": "The DFT code and BoltzTraP2 26.3.1"}, "notes": ["A carrier's mass is the harmonic mean over directions.", "The distance to the next band is the least at one k-point, among the states within 0.1 eV of the edge.", "A density-of-states mass gives the effective density of states at 300 K, and can lie under the conductivity mass where a band isn't parabolic.", "Coordinates of k are in the reciprocal axes of the conventional cell."], "caution": "The crystal's structure or ground state is in some doubt; see the notes after the results.", "structure": {"cell": {"a": 5.772, "b": 3.737, "c": 29.77, "beta": 94.27}, "sites": [["C", "2a", 0, -0.0194, 0], ["C", "2a", 0.0388, 0.4003, 0.8009], ["C", "2a", 0.0741, 0.4096, 0.213], ["C", "2a", 0.2409, 0.4361, 0.2875], ["C", "2a", 0.2622, 0.3364, 0.243], ["C", "2a", 0.4715, 0.1837, 0.9336], ["C", "2a", 0.5093, 0.063, 0.8906], ["C", "2a", 0.5574, 0.458, 0.5904], ["C", "2a", 0.6528, 0.1384, 0.966], ["C", "2a", 0.7201, 0.0961, 0.3811], ["C", "2a", 0.7234, 0.3964, 0.6845], ["C", "2a", 0.7776, 0.3938, 0.1045], ["C", "2a", 0.8434, 0.4508, 0.1515], ["C", "2a", 0.8519, 0.3277, 0.7702], ["C", "2a", 0.8663, -0.0232, 0.9579], ["C", "2a", 0.8646, 0.143, 0.0302], ["C", "2a", 0.8696, 0.4226, 0.7251], ["C", "2a", 0.8994, 0.1419, 0.4141], ["C", "2a", 0.9152, 0.2164, 0.0764], ["H", "2a", 0.028, 0.3266, 0.8359], ["H", "2a", 0.0611, 0.2671, 0.4063], ["H", "2a", 0.0825, 0.1191, 0.0901], ["H", "2a", 0.1726, 0.1215, 0.5085], ["H", "2a", 0.3103, 0.3083, 0.9416], ["H", "2a", 0.3838, 0.3854, 0.3124], ["H", "2a", 0.4168, 0.207, 0.2324], ["H", "2a", 0.3727, 0.0923, 0.8639], ["H", "2a", 0.5512, 0.2839, 0.6795], ["H", "2a", 0.6968, 0.1987, 0.7808], ["H", "2a", 0.7429, 0.1885, 0.3472], ["O", "2a", 0.0579, 0.3318, 0.1681], ["O", "2a", 0.6518, 0.2407, 0.0098], ["N", "2a", 0.3797, 0.3208, 0.582]], "relaxed_in": "r²SCAN+rVV10", "starting_structure": "a measured one from the Crystallography Open Database"}, "values": {"electron_mass_mₑ": 12, "electron_masses_by_direction_mₑ": {"at 30° from the normal to the bc plane": 8.2, "at 19° from [10−1]": 16, "along b": 17}, "electron_density_of_states_mass_mₑ": 7.5, "effective_density_of_conduction_states_at_300_K_per_cm3": 5.2e+20, "conduction_bottom_at": "zone-boundary point k = (0.5, 0, 0)", "distance_to_the_next_conduction_band_eV": 0.0, "hole_mass_mₑ": 3.2, "hole_masses_by_direction_mₑ": {"along b": 1.7, "at 28° from the normal to the bc plane": 4.5, "at 18° from [10−1]": 8.5}, "hole_density_of_states_mass_mₑ": 2.7, "effective_density_of_valence_states_at_300_K_per_cm3": 1.1e+20, "valence_top_at": "zone-boundary point k = (0.5, 0, 0)", "distance_to_the_next_valence_band_eV": 0.0}, "ground_state": {"method": "r²SCAN+rVV10", "program": "dft", "energy_above_hull_meV_per_atom": 266, "magnetic_order": "none"}, "notes_on_the_results": {"notes": ["The remaining notes are on the crystal's structure and ground state.", "Its volume ends 7% smaller than in the measured structure from which it began. The calculation leaves out thermal and zero-point expansion.", "In our tests on crystals of molecules, so narrow a gap in r²SCAN+rVV10 was typically 25 to 40% narrower than HSE06's, which may itself be too narrow."], "on_the_method": {"known_error": "We have no test on crystals of molecules or on bands as narrow as its electrons' and holes', whose masses depend strongly on the functional, and whose real carriers often hop as small polarons."}}, "run_times": {"this_property": ["r²SCAN+rVV10 single point with band energies, 5 runs (66 atoms, 24 k-points): from 23 s (bands at 47 k-points) to 2.9 min (bands at 320 k-points) on 16 vCPUs, summing to 6.8 min.", "BoltzTraP2, band interpolation and Boltzmann transport (66 atoms, 4 bands, 168 irreducible k-points): 3 s on 4 vCPUs (Intel Xeon).", "Together these used 1.8 vCPU-hours."]}}